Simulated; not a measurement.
{"formula": "GaCr2Se4", "space_group": "Fd-3m", "property": "orbital make-up of the electronic states", "method": {"name": "r²SCAN, with Löwdin's projections of the states", "program": "our DFT code", "known_error": "In our tests on 61 crystals, our DFT code and VASP agreed within 0.05 eV on a centre and 1 point on a share nine times in ten, but another choice of orbitals often changes a share by 10 to 60% of itself, and typically moves a centre by 0.1 eV, or by 0.3 for an early metal's d and 0.7 for a metal's p."}, "notes": ["Our DFT code projects the states on free atoms' orbitals, made orthogonal by Löwdin's method, and our own script averages over energy, so counts and shares are approximate.", "A shell's centre is the mean energy of the middle 80% of its filled states, over all its element's atoms, and its marks are the means around their 10% and 90% points. Its count includes its share of the bonds, so a formally empty shell has one too.", "Energies are from the Fermi level, and states are counted down to −17 eV. A shell may have gaps between its marks, so its centre is a mean and needn't be a level. Weight in a distant band can pull a mark far out, and the centre too.", "Densities of states are of both spins, and are converged to about 5%, except beside narrow peaks and in dips. Those at the Fermi level are averaged over about 0.1 eV, so beside a steep edge they take in its tail.", "The rest of the states lies in shells that aren't named, such as most elements' outer s, or in no orbital, as between the atoms. Most metals' empty p shells aren't projected on, so their neighbours' counts and shares take in part of that weight.", "These states are calculated without spin–orbit coupling, which would split Se 4p.", "The remaining notes are on the crystal's structure and ground state.", "Without a U, r²SCAN can turn an insulating sulfide or selenide with moments into a metal, as r²SCAN did GaV₄S₈ in our tests, though most such metals had no gap in HSE06 either.", "r²SCAN can give a metal moments that are too large, or that the real one lacks, and can choose the wrong order."], "structure": {"origin_choice": 2, "cell": {"a": 10.647}, "sites": [["Ga", "8a", 0.125, 0.125, 0.125], ["Cr", "16d", 0.5, 0.5, 0.5], ["Se", "32e", 0.2591, 0.2591, 0.2591]], "relaxed_in": "r²SCAN", "starting_structure": "a calculated one from the Alexandria database"}, "values": {"filled_shells": {"Ga 4s": {"electrons_per_atom": 1.2, "centre_eV": -7.9, "lower_mark_eV": -14.5, "upper_mark_eV": -2.4}, "Ga 4p": {"electrons_per_atom": 1.6, "centre_eV": null, "lower_mark_eV": null, "upper_mark_eV": -2.6}, "Cr 3d": {"electrons_per_atom": 4.7, "centre_eV": -2.93, "lower_mark_eV": -5.3, "upper_mark_eV": -1.5}, "Se 4p": {"electrons_per_atom": 4.6, "centre_eV": -4.05, "lower_mark_eV": -6.4, "upper_mark_eV": -2.2}}, "states_at_the_fermi_level_per_eV_per_atom": 0.28, "mean_states_per_eV_per_atom_in_ranges_from_the_fermi_level": {"−1.5 to 0 eV": 0.17, "−0.3 to 0 eV": 0.23, "0 to 0.3 eV": 0.39, "0 to 1.5 eV": 0.48}, "shares_at_the_fermi_level_percent": {"Cr 3d": 51, "Se 4p": 26, "Ga 4p": 7, "Ga 4s": 5, "the rest": 10}, "states_at_the_fermi_level_per_eV_per_atom_of_its_element": {"Ga 4s": 0.1, "Ga 4p": 0.14, "Cr 3d": 0.5, "Se 4p": 0.13}}, "ground_state": {"method": "r²SCAN", "program": "our DFT code", "energy_above_hull_meV_per_atom": 26, "magnetic_order": "ferromagnetic"}, "notes_on_the_results": {"notes": ["Part of Ga 4p lies far down, among the s bands, which pull its lower mark down to −14.2 eV, and can pull its centre too, which comes out at −6.95 eV, so neither is given as a value.", "Within 1.5 eV of the Fermi level the density of states, per eV and atom and averaged over about 0.1 eV, is highest (0.65) at −1.45 eV. It stays above half of that from −1.58 to −1.32 eV, which reaches beyond those 1.5 eV. Within 1.5 eV of the Fermi level it is lowest (0.003) at −1.10 eV."]}, "run_times": {"this_property": ["Our DFT code, r²SCAN single point with density of states (14 atoms, 6×6×6 k-mesh, 11×11×11 k-mesh for the density of states, spin-polarised): 34 s on 16 vCPUs (AMD EPYC)."]}}